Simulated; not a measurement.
{"formula": "Dy3Ru2Ge3", "space_group": "Cmcm", "property": "Bader charges", "method": {"name": "r²SCAN, with Bader's analysis of the density", "program": "our DFT code", "known_error": "In our tests on ten compounds of lanthanides with 4f in the core, our DFT code's charge on the lanthanide was 0.03 to 0.08 e higher than VASP's, and no other element's differed by more."}, "notes": ["Sites are numbered by element in the order of the structure's list, and are given only where an element's atoms differ by 0.05 e or more.", "A Bader charge is not an oxidation state: in a salt it's usually smaller, and in an alloy it also counts how the atoms share the space.", "Our own script averages the atoms' charges, and gives any maximum of the density on a bond between two like atoms of a non-metal or metalloid to those atoms.", "Electrons between the atoms, as in an electride, count as an atom's unless the density has a maximum there.", "The remaining notes are on the crystal's structure and ground state.", "Dy is calculated as trivalent, with its 4f electrons held in the core, so their moment and levels are left out. Its PAW file is pslibrary's, regenerated with an added f projector that was set by agreement with VASP."], "structure": {"cell": {"a": 4.238, "b": 10.812, "c": 13.902}, "sites": [["Dy", "4c", 0, 0.1463, 0.25], ["Dy", "8f", 0, 0.4208, 0.1126], ["Ru", "8f", 0, 0.2864, 0.5819], ["Ge", "4c", 0, 0.8349, 0.25], ["Ge", "8f", 0, 0.1171, 0.0405]], "relaxed_in": "r²SCAN", "starting_structure": "a calculated one from the Materials Project"}, "values": {"mean_charges_e": {"Dy": 1.52, "Ru": -0.99, "Ge": -0.86}, "charges_of_unlike_sites_e": {"Ge1": -1.47, "Ge2": -0.55}, "mean_basin_volumes_Å3": {"Dy": 17.3, "Ru": 21.6, "Ge": 21.4}}, "ground_state": {"method": "r²SCAN", "program": "our DFT code", "energy_above_hull_meV_per_atom": 15, "magnetic_order_without_4f_moments": "none"}, "run_times": {"this_property": ["Our DFT code, r²SCAN single point with Bader charges (16 atoms, 288 k-points): 29 s on 16 vCPUs (AMD EPYC)."]}}